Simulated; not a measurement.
{"formula": "Zn2In2Ga3", "space_group": "C2/m", "property": "orbital make-up of the electronic states", "method": {"name": "r²SCAN, with Löwdin's projections of the states", "program": "our DFT code", "known_error": "In our tests on 61 crystals, our DFT code and VASP agreed within 0.05 eV on a centre and 1 point on a share nine times in ten, but another choice of orbitals often changes a share by 10 to 60% of itself, and typically moves a centre by 0.1 eV, or by 0.3 for an early metal's d and 0.7 for a metal's p."}, "notes": ["Our DFT code projects the states on free atoms' orbitals, made orthogonal by Löwdin's method, and our own script averages over energy, so counts and shares are approximate.", "A shell's centre is the mean energy of the middle 80% of its filled states, over all its element's atoms, and its marks are the means around their 10% and 90% points. Its count includes its share of the bonds, so a formally empty shell has one too.", "In our tests against measurement (in arXiv:1505.05245 and arXiv:2007.11150), r²SCAN put the d states of Zn and Cd 1.6 to 3.2 eV too high.", "Energies are from the Fermi level, and states are counted down to −17 eV. A shell may have gaps between its marks, so its centre is a mean and needn't be a level. Weight in a distant band can pull a mark far out, and the centre too.", "Densities of states are of both spins, and are converged to about 5%, except beside narrow peaks and in dips. Those at the Fermi level are averaged over about 0.1 eV, so beside a steep edge they take in its tail.", "The rest of the states lies in shells that aren't named, such as most elements' outer s, or in no orbital, as between the atoms. Most metals' empty p shells aren't projected on, so their neighbours' counts and shares take in part of that weight.", "These states are calculated without spin–orbit coupling, which would split In 5p."], "structure": {"cell": {"a": 9.848, "b": 3.96, "c": 7.014, "beta": 94.36}, "sites": [["Zn", "4i", 0.0808, 0, 0.6461], ["In", "4i", 0.3639, 0, 0.6686], ["Ga", "2a", 0, 0, 0], ["Ga", "4i", 0.3226, 0, 0.1143]], "relaxed_in": "r²SCAN", "starting_structure": "a calculated one from the Alexandria database"}, "values": {"filled_shells": {"Zn 3d": {"electrons_per_atom": 9.9, "centre_eV": -7.85, "lower_mark_eV": -8.2, "upper_mark_eV": -7.5}, "In 5s": {"electrons_per_atom": 1.4, "centre_eV": -4.68, "lower_mark_eV": -8.7, "upper_mark_eV": -1.0}, "In 5p": {"electrons_per_atom": 2.0, "centre_eV": -3.78, "lower_mark_eV": -8.5, "upper_mark_eV": -0.6}, "Ga 4s": {"electrons_per_atom": 1.3, "centre_eV": -5.55, "lower_mark_eV": -9.9, "upper_mark_eV": -1.4}, "Ga 4p": {"electrons_per_atom": 2.1, "centre_eV": -4.03, "lower_mark_eV": -8.8, "upper_mark_eV": -0.6}}, "states_at_the_fermi_level_per_eV_per_atom": 0.34, "mean_states_per_eV_per_atom_in_ranges_from_the_fermi_level": {"−1.5 to 0 eV": 0.36, "−0.3 to 0 eV": 0.35, "0 to 0.3 eV": 0.36, "0 to 1.5 eV": 0.36}, "shares_at_the_fermi_level_percent": {"Ga 4p": 37, "In 5p": 24, "Ga 4s": 13, "In 5s": 11, "Zn 3d": 1, "the rest": 13}, "states_at_the_fermi_level_per_eV_per_atom_of_its_element": {"Zn 3d": 0.011, "In 5s": 0.13, "In 5p": 0.29, "Ga 4s": 0.11, "Ga 4p": 0.3}}, "ground_state": {"method": "r²SCAN", "program": "our DFT code", "energy_above_hull_meV_per_atom": 98, "magnetic_order": "none"}, "notes_on_the_results": {"notes": ["Within 1.5 eV of the Fermi level the density of states, per eV and atom and averaged over about 0.1 eV, is highest (0.38) at −1.45 eV. Within 1.5 eV of the Fermi level it is lowest (0.33) at −1.05 eV."]}, "run_times": {"this_property": ["Our DFT code, r²SCAN single point with density of states (7 atoms, 500 k-points, 3,240-point k-mesh for the density of states): 39 s on 16 vCPUs (AMD EPYC)."]}}